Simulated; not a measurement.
{"formula": "Ca4Bi0.467As1.533O", "space_group": "I4/mmm", "property": "random alloy", "of": {"alloy": "Ca4(Bi1-xAsx)2O", "x": 0.767}, "method": {"name": "r²SCAN+rVV10 on a special quasirandom cell of 105 atoms, at 0 K and without the entropy of mixing; the gap is HSE06's without spin–orbit coupling, self-consistent on one k-point, plus what a dense mesh adds in the end members, and with degenerate band edges averaged", "program": "The DFT code, and icet 4.0 for the arrangement", "known_error": "In our tests on 56 compounds of Tl, Pb or Bi, HSE06 without spin–orbit coupling missed the measured gap by 0.5 eV on average, and was usually too wide; in 15 alloys, mostly of tetrahedral semiconductors, its bowing was 0.2 eV off on average."}, "notes": ["A point with no name holds a band edge of an end member, and in the alloy may lie on a valley's slope.", "The distances are means over each shared site's 9 nearest atoms.", "Coordinates of k are in the reciprocal axes of the conventional cell."], "structure": {"cell": {"a": 4.558, "c": 15.679}, "sites": [["Ca", "4c", 0, 0.5, 0], ["Ca", "4e", 0, 0, 0.1705], [{"Bi": 0.233, "As": 0.767}, "4e", 0, 0, 0.3624], ["O", "2a", 0, 0, 0]], "relaxed_in": "r²SCAN+rVV10", "starting_structure": "one between the relaxed Ca4Bi2O and Ca4As2O, both begun in the structure of Ca4Bi2O, which is a calculated one from the Materials Project"}, "values": {"band_gap_eV": 1.77, "band_gap_with_spin_orbit_eV": 1.5, "gap_type": "indirect", "valence_top_at": "Γ", "conduction_bottom_at": "zone-boundary point k = (0, 0, 1)", "least_direct_gap_eV": 2.04, "gaps_to_the_conduction_edge_at_other_points_eV": {"near k = (0, 0, 0.48)": 1.93}, "bowing_at_this_x_eV": 0.23, "bowing_with_spin_orbit_eV": 0.73, "end_members_gaps_in_this_structure_eV": {"Ca4Bi2O": 1.42, "Ca4As2O": 1.93}, "mixing_energy_meV_per_atom": 9.7, "interaction_parameter_eV_per_shared_site": 0.189, "formation_energy_eV_per_atom": -1.917, "density_g_per_cm3": 3.96, "volume_Å3_per_atom": 23.27, "volume_above_vegards_law_percent": 0.3, "mean_nearest_neighbour_distances_Å": {"Ca–Bi": 3.26, "Ca–As": 3.16}}, "ground_state": {"method": "r²SCAN+rVV10", "program": "dft", "energy_above_hull_meV_per_atom": 10}, "notes_on_the_results": {"notes": ["The gap with spin–orbit coupling is HSE06's, less the 0.27 eV that the coupling takes from r²SCAN+rVV10's gap in this cell.", "The structure is the supercell's average, in Ca4Bi2O's symmetry, and the atoms lie up to 0.28 Å from its sites. A learned potential took the relaxation's first steps, and DFT finished it.", "The formation energy is relative to fcc Ca, grey As, rhombohedral Bi and O₂ molecules."]}, "run_times": {"this_property": ["r²SCAN+rVV10 single point, 3 runs (7 atoms): from 3 s (36 k-points) to 7 s (243 k-points) on 4 vCPUs, summing to 15 s.", "r²SCAN+rVV10 relaxation (7 atoms, 75 k-points, 4 steps): 7 s on 4 vCPUs (Intel Xeon 6975P-C).", "r²SCAN+rVV10 single point with band energies, 3 runs (7 atoms, 75 k-points): from 4 s (bands at 12 k-points) to 10 s (bands at 39 k-points) on 4 vCPUs, summing to 19 s.", "r²SCAN+rVV10+SOC single point with band energies, 2 runs (7 atoms, 36 k-points): 10 s (with a search for the band edges over many further k-points) and 11 s (bands at 10 k-points) on 4 vCPUs.", "The learned potential PET-MAD, first guess at the structure, which DFT may not use (7 atoms): 10 s on 4 vCPUs (AMD EPYC).", "r²SCAN+rVV10 single point, 4 runs (7 atoms): from 9 s (75 k-points, spin-polarised) to 17 s (120 k-points) on 4 vCPUs (Intel Xeon), summing to 51 s.", "r²SCAN+rVV10 relaxation (7 atoms, 75 k-points, 5 steps): 11 s on 4 vCPUs (Intel Xeon).", "r²SCAN+rVV10 relaxation (105 atoms, 2×2×2 k-mesh, 6 steps): 4.3 min on 16 vCPUs (Intel Xeon).", "r²SCAN+rVV10 single point with band energies, 8 runs (7 atoms): from 7 s (75 k-points, bands at 6 k-points) to 14 s (75 k-points, bands at 55 k-points) on 4 vCPUs (Intel Xeon), summing to 74 s.", "r²SCAN+rVV10 single point with band energies (105 atoms, 1 k-point, bands at 3 k-points): 82 s on 16 vCPUs (Intel Xeon).", "The learned potential PET-MAD, relaxations of the shaken end members, with the choice of their supercell (105 atoms): 57 s on 4 vCPUs (AMD EPYC).", "HSE06 single point with band energies, 4 runs (7 atoms, bands at 4 k-points): from 13 s (75 k-points) to 23 s (147 k-points) on 16 vCPUs (Intel Xeon), summing to 75 s.", "icet and the learned potential PET-MAD, search for a special quasirandom structure, and its relaxation to start DFT from (105 atoms): 74 s on 4 vCPUs (AMD EPYC).", "r²SCAN+rVV10+SOC single point with band energies, 2 runs (7 atoms, 15 k-points, bands at 4 k-points): 17 to 18 s each on 4 vCPUs (Intel Xeon).", "r²SCAN+rVV10+SOC single point with band energies (105 atoms, 1 k-point, bands at 2 k-points): 3.3 min on 16 vCPUs (Intel Xeon).", "HSE06 single point with unfolded bands (105 atoms, 1 k-point, bands at 3 k-points): 75 min on 32 vCPUs (Intel Xeon).", "Together these used 43 vCPU-hours.", "Of these, the runs added for a random alloy's supercell (methods run: r²SCAN+rVV10, a learned potential, HSE06, r²SCAN+rVV10+SOC) used 43 vCPU-hours.", "A calculation may also rest on runs that weren't added for it.", "Its runs, timed or not, include those on its pure end members."]}}